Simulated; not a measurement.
{"formula": "MnSnWO6", "space_group": "P-31c", "property": "magnetocrystalline anisotropy and orbital moments", "method": {"name": "r²SCAN with spin–orbit coupling, in the projected form, by second variation, without the spins' canting", "program": "dft", "known_error": "On insulators with first-row d³ or high-spin d⁵ ions in our tests, it missed the measured anisotropy by up to 0.35 meV per magnetic atom. On eight of those in the DFT code, second variation missed by up to 0.13 meV, which was half of that crystal's measured value, and gave the wrong sign for one with a tiny anisotropy. r²SCAN has no unique form for spins that can tilt. On 60 random magnets with small cells, in the DFT code but with older PAW data and coarser k-meshes, the spin–orbit part in its multicollinear form, which we trust less, differed from the projected form's by a median of 21%, and had the other sign for 6."}, "notes": ["These values belong to the calculated collinear order, which may well not be the real one, and another order would have others.", "In the calculated order, spins are opposed in all of the Mn–Mn pairs at 4.59 Å and in none at 5.24 Å. The real crystal's pattern can be another.", "Spin–orbit coupling is added to the collinear state by second variation. In r²SCAN the spin moments within atomic spheres are Mn ±4.29 μB. This calculation leaves out the U, so its moments and gap differ from the ground state's. Without spin–orbit coupling, and on a rough k-mesh, the gap is about 1.6 eV.", "With so heavy an element, second variation can be a third off a self-consistent result.", "The anisotropy is for 0 K, and includes the dipolar energy.", "The remaining notes are on the crystal's structure and ground state.", "In our tests on oxides of divalent Mn or Ni, the gap in r²SCAN with a U was mostly too narrow, by up to 1.8 eV.", "r²SCAN+U can choose the wrong magnetic order, or give one to a crystal that really has none."], "caution": "Some of these results are doubtful; see the notes after them.", "values": {"anisotropy_constant_MJ_per_m3": -0.23, "anisotropy_energy_meV_per_magnetic_atom": -0.16, "easy_plane_at_right_angles_to": "c", "direction_is_clear_of_the_known_error": false}, "structure": {"cell": {"a": 5.237, "c": 9.179}, "sites": [["Mn", "2b", 0, 0, 0], ["Sn", "2c", "1/3", "2/3", 0.25], ["W", "2d", "2/3", "1/3", 0.25], ["O", "12i", 0.0192, 0.367, 0.6341]], "relaxed_in": "r²SCAN+U (U = 1.7 eV on Mn and 3 eV on W)", "starting_structure": "a calculated one from the Alexandria database"}, "ground_state": {"method": "r²SCAN+U", "program": "dft", "energy_above_hull_meV_per_atom": 155, "magnetic_order": "antiferromagnetic"}, "notes_on_the_results": {"notes": ["The spins come out lying in the plane at right angles to c. Along c they cost 0.160 meV per magnetic atom more, so K = −0.235 MJ/m³, to within about 0.001 from the k-points and their smearing. In our tests on insulators semilocal functionals have missed by as much as this K, so which direction is easiest is in some doubt.", "In meV per magnetic atom, the energy along [1 −1 0] less that along c is made of −0.080 from spin–orbit coupling in second variation and −0.079 from the dipolar fields between the atoms (without a sample's shape). Half the change in each element's spin–orbit energy is Mn −0.058, Sn +0.001, W −0.024, O +0.002. That splits what two elements cause together equally between them, and would add up to the first part if second order were exact.", "Orbital moments projected on orthogonalised (Löwdin) atomic orbitals are all under 0.002 μB.", "The dipolar part is summed over the spin density of the run without spin–orbit coupling. It leaves out each atom's field on itself, taking an atom to be all the points that lie nearest to it. With touching spheres as the atoms, it would be −0.076 meV per magnetic atom, in place of −0.079.", "In its projected form, r²SCAN sees the spin density only along the direction that is being tested, so a tilt of the spins away from that direction has no exchange field. Symmetry lets the spins cant when they lie along some of these directions. The projected form leaves out the energy of that canting, which can exceed the whole anisotropy, and reverse its sign. Second variation in the multicollinear form, which includes canting but can also give an ion a false anisotropy, above all one of spin ½, would make the whole energy along [1 −1 0] less that along c −0.174 meV per magnetic atom, in place of −0.160.", "The finest k-mesh has 384 points, with a smearing of 0.05 eV. The directions are compared by their free energies at that smearing. The PAW data and the cutoff, of 594 eV, are the defaults of the DFT code."]}, "run_times": {"this_property": ["r²SCAN single point (18 atoms, 48 k-points, spin-polarised): 14 s on 4 vCPUs (Intel Xeon).", "NumPy and SciPy, dipolar sum over the spin density: 14 s on 4 vCPUs (Intel Xeon).", "r²SCAN single point with force-theorem magnetic anisotropy, continued from the converged state, 2 runs (18 atoms, 48 k-points, 384-point k-mesh for the non-self-consistent bands, spin-polarised): 2.4 to 2.5 min each on 4 vCPUs (Intel Xeon).", "Together these used 21 vCPU-minutes."]}}